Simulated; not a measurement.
{"formula": "HgCd2SeS2", "space_group": "Cmc2_1", "property": "band gap", "method": {"name": "HSE06, without phonons or spin–orbit coupling, but for the values that name the coupling", "program": "dft", "known_error": "In our tests on 150 semiconductors to which it gave 1 to 4 eV, HSE06 missed the measured gap by 0.3 eV on average, and was up to about 1 eV too narrow in ionic ones."}, "notes": ["The change that spin–orbit coupling makes to the gap is from HSE06 made self-consistent with it."], "structure": {"cell": {"a": 12.623, "b": 7.278, "c": 6.87}, "sites": [["Hg", "4a", 0, 0.1774, 0], ["Cd", "8b", 0.1722, 0.3383, 0.4831], ["Se", "4a", 0, 0.1718, 0.6115], ["S", "8b", 0.1696, 0.3363, 0.114]], "relaxed_in": "r²SCAN+rVV10", "starting_structure": "a calculated one from the Alexandria database"}, "values": {"band_gap_eV": 1.39, "gap_type": "direct", "valence_top_at": "Γ", "conduction_bottom_at": "Γ", "least_direct_gap_eV": 1.39, "band_gap_with_spin_orbit_eV": 1.34, "least_direct_gap_with_spin_orbit_eV": 1.34}, "ground_state": {"method": "r²SCAN+rVV10", "program": "dft", "energy_above_hull_meV_per_atom": 29, "band_gap_eV": 0.81, "band_gap_with_spin_orbit_eV": 0.78, "magnetic_order": "none"}, "run_times": {"this_property": ["HSE06 single point, 2 runs (12 atoms): 13 s (3×3×3 k-mesh) and 36 s (60 k-points) on 16 vCPUs (AMD EPYC).", "HSE06+SOC single point (12 atoms, 3×3×3 k-mesh): 2.5 min on 16 vCPUs (AMD EPYC).", "Together these used 54 vCPU-minutes."]}}